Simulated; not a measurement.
{"formula": "ZrN", "space_group": "Fm-3m", "property": "dilute substitutional solute", "of": {"solute": "Co"}, "method": {"name": "r²SCAN supercell, relaxed in a fixed cell and corrected for its strain", "program": "dft", "known_error": "In pure non-magnetic metals, plain r²SCAN missed 22 measured heats of solution by 0.13 eV on average and up to 0.5, 32 changes of volume by 0.6 Å³ and up to 3.8, with transition metals' the worst, and 18 bindings with a vacancy by 0.07 eV and up to 0.2, and all three heats at saturation were 0.3 to 0.7 eV too high; no compound was checked."}, "notes": ["One atom of Co took the place of one of Zr or N in a supercell of 54 atoms that repeats every 9.7 Å, and the atoms were relaxed in the fixed cell. Each of two unlike sites was calculated.", "No site between the atoms was calculated. Each relaxation kept its starting symmetry, so a lower form with less would have been missed. Zero-point motion and the entropy of vibrations are left out.", "The remaining notes are on the crystal's structure and ground state.", "A real form can lie above another if it is made at high pressure or temperature. DFT can also misrank two forms, as r²SCAN puts rutile above anatase, and hcp Co above bcc."], "structure": {"cell": {"a": 4.586}, "sites": [["Zr", "4a", 0, 0, 0], ["N", "4b", 0.5, 0.5, 0.5]], "relaxed_in": "r²SCAN", "starting_structure": "a measured one from the Crystallography Open Database"}, "values": {"replaces": "Zr", "heat_of_solution_from_its_element_eV": 0.88, "chemical_potential_of_the_replaced_atom_for_that_heat_from_its_element_eV": -2.72, "heat_of_solution_at_saturation_eV": 0.88, "change_of_volume_Å3_per_solute_atom": -3.2, "solute_moment_μB": 2.0}, "ground_state": {"method": "r²SCAN", "program": "dft", "energy_above_hull_meV_per_atom": 16, "magnetic_order": "none"}, "notes_on_the_results": {"notes": ["Its heat of solution on Zr is 0.88 eV, counted from ferromagnetic fcc Co (space group Fm-3m, lower in r²SCAN than its usual form). That is for the growth of the host that favours the solute most, with a chemical potential, counted from the element at 0 K, of −2.72 eV for Zr, in equilibrium with solid Zr₇N₈ from OQMD. It would be 1.83 eV on N, in the growth that favours each. None of the compounds of Co that were calculated would form first in that growth, so the heat at saturation is the same. The higher that is, the less dissolves. r²SCAN puts the magnetic metal Co too low in energy beside many of its compounds, so a heat that is counted from it may be some tenths of an eV too high, above all where the solute loses its moment.", "Relaxing moves the nearest atoms: 6 N by 0.03 Å outwards on average. By the cell's stress and the host's bulk modulus, each atom of Co would shrink the crystal by 3.2 Å³, or 27% of a mean atom's volume. The Co has a moment of 2.03 μB. A real solute's may fluctuate or be screened, which this calculation can't show, and its size and heat depend on it.", "The remaining notes are on the crystal's structure and ground state.", "The crystal lies 16 meV per atom above another structure of this formula, one from our own calculations in space group P6_3/mmc."]}, "run_times": {"this_property": ["Choice of a supercell: 4 s on 16 vCPUs (AMD EPYC).", "r²SCAN single point, 3 runs (2 atoms, 18×18×18 k-mesh): 5 s each on 4 vCPUs (AMD EPYC), summing to 15 s.", "r²SCAN single point, 4 runs (54 atoms): from 11 s (3×3×3 k-mesh, spin-polarised) to 44 s (6×6×6 k-mesh, spin-polarised) on 16 vCPUs (AMD EPYC), summing to 88 s.", "r²SCAN relaxation in a fixed cell, 5 runs (54 atoms, 3×3×3 k-mesh): from 8 s (4 steps) to 21 s (spin-polarised, 5 steps) on 16 vCPUs (AMD EPYC), summing to 67 s.", "Together these used 43 vCPU-minutes.", "Its runs, timed or not, include those on the perfect crystal, but not any shared ones behind its elements' energies and its competing phases."]}}